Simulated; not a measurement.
{"material": "amorphous SiO₂/largely crystalline HfO₂ with an oxide layer of 75% Ta and 25% Cs", "family": "dipole layers between amorphous silica and largely crystalline hafnia", "design": {"dopant": "Ta", "codopant": "Cs", "share": 25}, "added_cations_1e14_per_cm2": {"Cs": 1.81, "Ta": 5.44}, "method": "Learned potentials made this structure. NEP89 quenched the two films, and PET-MAD relaxed them, and then, with every mass set to 25 u, melted the middle of the stack at 5000 K, held it at 3200 K for 4.5 ps, cooled it to 1400 K in 9 ps and then to 100 K, and relaxed it. r²SCAN at 500 eV (PAW, Γ point, dipole correction) then relaxed it for up to 12 steps, towards 0.12 eV/Å. Atoms tagged 0 stayed where the potentials put them, and those tagged 2 moved as one body. The undoped stacks' and crystalline oxides' values were calculated beforehand in the DFT code, with the same PAW files. A threshold shift is the vacuum step of a blank, which is the same stack with a layer of HfO₂, less this stack's.", "check_against_measurements": "This method missed its check: for six elements, differences between mean shifts were 0.32 V off, where 0.25 was allowed and predicting no change gives 0.44. That supports a large change's direction, and not its size. The other quantities are unchecked. No measured shift was compared for Cs.", "limits": "There is no silicon channel, gate metal or fixed charge, and the layer was put at the interface by hand. The potentials have no explicit long-range electrostatics. PET-MAD's energies favour large dipoles more than r²SCAN's do, so it probably exaggerates differences between layers. The slab's free faces can set its gap. The melt's height is fixed by an assumed volume for each oxide, which the added thickness mostly repeats.", "note": "This is one small glass. Its step scatters from glass to glass by 0.6 to 1.2 V, depending on the layer, so only the mean of many is a prediction. A state's shares are as the DFT code divides it among the atoms, and another division would give other shares.", "zero_of_the_shifts": "The blank only adds HfO₂ to HfO₂, which should shift nothing, yet its vacuum step lies 0.26 ± 0.05 V from that of the stack with no layer, for an unknown cause. So the zero of these shifts is unsure by about that much, and those from the blank were mostly more negative than the measured ones.", "threshold_shift_of_all_cells_V": {"mean": -0.837, "standard_error": 0.093, "cells": 128, "mean_from_the_stack_with_no_layer": -0.572}, "r2SCAN": {"vacuum_step_hafnia_less_silica_eV": -0.179, "slab_gap_eV": 4.057, "highest_filled_state_shares": {"Si": 0.0, "O": 0.96, "Hf": 0.04, "Ta": 0.0, "Cs": 0.0}, "lowest_empty_state_shares": {"Si": 0.01, "O": 0.35, "Hf": 0.09, "Ta": 0.54, "Cs": 0.0}, "threshold_shift_V": -1.604, "largest_force_left_eV_per_angstrom": 0.117, "dopants": {"Cs": {"effective_coordination_number": 8.75, "oxygen_bond_angstrom": 3.31, "share_of_its_oxygens_on_Si": 0.47, "share_of_its_oxygens_on_Hf": 0.35}, "Ta": {"effective_coordination_number": 5.42, "oxygen_bond_angstrom": 1.961, "share_of_its_oxygens_on_Si": 0.15, "share_of_its_oxygens_on_Hf": 0.7}}, "Si_O_Si_bridges": 46, "oxygens_on_one_Si": 4, "O_O_bonds": 0}, "structure_from_the_learned_potentials": {"cell_angstrom": [10.5, 10.5, 30.0], "elements": "Si Si Si O O Si O Si O O O O O Si O Si O Si O O O Si O O Si O O O O O Si Si Si O Si Si O Si O O O O Si O Si O O O O O Si Si O O O Si Si O O O Si O O Si O O O O O O O O O O Hf O Hf Hf Hf O O Hf O O O O O O Hf Hf O Hf Hf O O Hf Hf O O Hf Hf Hf O O O Hf O Hf O Hf Hf O O O O O Hf O O Hf O O O O O O O O O O Hf O O O O O Hf O O Hf O O O Hf O Ta O O Ta Ta O O Ta O O Cs Ta Ta O O O O Cs O O O O O", "tags": "011111111000010101011101111100100011001111100111110000000001000010010111211122221121122112212122121221212111221211121122111121211211222121222221111111111111111111111111", "positions_angstrom": [[6.223, 4.49, 6.565], [6.338, 4.582, 9.674], [8.336, 2.474, 10.765], [2.247, 9.971, 11.024], [8.835, 7.714, 13.146], [1.339, 5.804, 10.814], [0.811, 5.047, 9.481], [7.707, 1.144, 13.415], [0.152, 6.108, 11.905], [4.187, 0.811, 5.914], [7.568, 8.087, 6.016], [6.368, 3.982, 8.093], [7.666, 4.291, 5.817], [4.842, 7.644, 12.202], [9.73, 7.758, 7.497], [3.646, 10.432, 11.704], [4.166, 2.169, 8.108], [4.633, 2.2, 13.514], [9.373, 4.705, 7.751], [4.414, 3.584, 12.695], [0.934, 7.858, 13.733], [10.336, 7.594, 12.582], [4.89, 8.663, 6.369], [6.178, 1.731, 13.401], [7.502, 8.558, 13.541], [7.017, 6.058, 10.013], [4.89, 7.467, 10.589], [6.803, 9.085, 10.524], [3.679, 10.112, 8.208], [10.27, 10.38, 7.225], [7.274, 10.263, 9.463], [9.988, 9.17, 8.239], [6.169, 7.696, 6.825], [6.127, 0.39, 8.39], [6.371, 7.579, 9.98], [4.031, 4.83, 11.752], [9.416, 6.224, 5.468], [9.2, 7.764, 5.962], [9.629, 3.114, 10.0], [2.429, 4.784, 11.457], [0.119, 10.321, 14.762], [8.567, 2.12, 12.362], [1.362, 8.756, 10.413], [8.571, 9.499, 8.916], [10.389, 3.931, 8.764], [4.836, 4.672, 10.337], [7.853, 1.064, 10.193], [7.133, 3.531, 10.602], [2.021, 7.253, 10.47], [1.352, 7.305, 16.988], [9.216, 4.729, 6.121], [3.746, 9.859, 6.588], [6.428, 7.874, 8.448], [5.076, 3.48, 5.959], [2.205, 9.547, 6.047], [0.645, 10.102, 5.891], [0.906, 2.618, 6.222], [0.977, 9.071, 8.859], [0.717, 1.18, 5.42], [3.605, 1.086, 12.858], [3.995, 2.358, 6.488], [5.842, 6.102, 6.527], [2.51, 2.918, 6.096], [4.596, 0.791, 8.871], [4.489, 0.665, 10.489], [0.59, 2.769, 7.842], [10.373, 3.712, 5.545], [0.024, 8.658, 11.342], [10.183, 8.895, 5.196], [7.662, 10.082, 12.987], [4.266, 2.504, 15.052], [4.222, 6.204, 12.638], [9.746, 4.68, 22.982], [1.915, 2.924, 16.589], [7.902, 4.636, 19.689], [10.005, 2.1, 16.823], [0.998, 0.545, 23.274], [6.246, 8.453, 24.371], [2.742, 3.206, 24.374], [6.246, 9.927, 22.982], [7.968, 3.284, 21.14], [9.672, 2.086, 20.662], [6.246, 1.954, 22.789], [0.956, 0.843, 21.167], [5.236, 6.856, 16.481], [4.494, 1.91, 24.747], [0.996, 1.915, 24.747], [4.426, 0.853, 21.034], [6.219, 2.025, 20.697], [9.746, 3.208, 24.374], [2.748, 9.93, 22.988], [9.875, 7.272, 20.698], [6.243, 3.205, 24.373], [8.005, 6.034, 21.198], [0.996, 7.163, 24.747], [9.749, 8.457, 24.376], [4.373, 10.225, 19.127], [2.746, 1.957, 22.788], [4.438, 6.006, 21.111], [4.496, 0.543, 23.273], [4.494, 5.791, 23.267], [8.044, 9.919, 19.403], [6.249, 7.203, 22.785], [3.04, 3.412, 18.868], [7.992, 1.91, 24.745], [0.971, 9.939, 19.311], [4.427, 3.39, 20.894], [2.649, 2.19, 20.621], [7.997, 7.16, 24.74], [0.995, 5.796, 23.271], [6.319, 7.418, 20.637], [0.992, 4.357, 24.8], [9.917, 8.351, 18.841], [6.309, 0.458, 19.338], [2.724, 8.742, 18.849], [4.495, 4.351, 24.795], [3.453, 7.649, 17.236], [9.522, 5.908, 19.203], [9.752, 1.959, 22.79], [2.747, 8.455, 24.374], [7.098, 8.626, 15.104], [8.126, 8.544, 20.906], [4.631, 8.57, 20.515], [2.545, 0.736, 19.218], [7.994, 4.352, 24.796], [7.997, 0.773, 21.119], [9.748, 9.93, 22.987], [9.756, 0.57, 19.251], [8.16, 10.019, 17.251], [6.245, 4.677, 22.982], [2.792, 7.328, 20.596], [1.057, 8.592, 20.798], [4.498, 7.158, 24.74], [2.745, 7.206, 22.787], [9.757, 7.209, 22.788], [4.932, 9.097, 17.482], [7.995, 5.792, 23.269], [1.103, 6.115, 21.115], [2.743, 4.679, 22.985], [7.996, 0.541, 23.274], [4.498, 9.6, 24.798], [7.995, 9.602, 24.799], [0.998, 9.605, 24.804], [0.504, 3.464, 17.977], [4.168, 9.092, 12.467], [3.755, 2.802, 16.932], [0.868, 3.13, 20.045], [10.427, 5.058, 16.967], [1.009, 8.734, 15.478], [9.543, 0.411, 16.291], [6.204, 5.851, 19.31], [7.975, 6.688, 17.074], [9.918, 6.85, 17.432], [2.885, 8.708, 15.603], [6.243, 3.416, 19.202], [7.324, 3.966, 15.956], [6.597, 8.034, 16.87], [4.568, 4.663, 19.409], [0.63, 10.008, 17.142], [3.347, 6.212, 18.866], [4.452, 1.3, 17.678], [4.725, 4.352, 17.362], [0.856, 2.838, 13.746], [9.754, 7.967, 15.882], [6.324, 7.699, 12.824], [6.88, 8.309, 18.81], [8.367, 1.27, 14.873], [9.148, 3.239, 18.901]]}, "structure_after_r2SCAN": {"cell_angstrom": [10.5, 10.5, 30.0], "elements": "Si Si Si O O Si O Si O O O O O Si O Si O Si O O O Si O O Si O O O O O Si Si Si O Si Si O Si O O O O Si O Si O O O O O Si Si O O O Si Si O O O Si O O Si O O O O O O O O O O Hf O Hf Hf Hf O O Hf O O O O O O Hf Hf O Hf Hf O O Hf Hf O O Hf Hf Hf O O O Hf O Hf O Hf Hf O O O O O Hf O O Hf O O O O O O O O O O Hf O O O O O Hf O O Hf O O O Hf O Ta O O Ta Ta O O Ta O O Cs Ta Ta O O O O Cs O O O O O", "tags": "011111111000010101011101111100100011001111100111110000000001000010010111211122221121122112212122121221212111221211121122111121211211222121222221111111111111111111111111", "positions_angstrom": [[6.223, 4.49, 6.565], [6.332, 4.607, 9.661], [8.327, 2.5, 10.738], [2.253, 9.958, 11.009], [8.839, 7.684, 13.072], [1.34, 5.804, 10.778], [0.833, 5.048, 9.438], [7.703, 1.131, 13.323], [0.131, 6.096, 11.838], [4.187, 0.811, 5.914], [7.568, 8.087, 6.016], [6.368, 3.982, 8.093], [7.666, 4.291, 5.817], [4.836, 7.643, 12.168], [9.73, 7.758, 7.497], [3.643, 10.426, 11.693], [4.166, 2.169, 8.108], [4.638, 2.2, 13.429], [9.373, 4.705, 7.751], [4.453, 3.554, 12.556], [0.981, 7.866, 13.608], [10.34, 7.586, 12.511], [4.89, 8.663, 6.369], [6.163, 1.68, 13.284], [7.53, 8.585, 13.413], [7.008, 6.077, 10.024], [4.858, 7.494, 10.548], [6.785, 9.106, 10.502], [3.679, 10.112, 8.208], [10.27, 10.38, 7.225], [7.278, 10.276, 9.454], [9.988, 9.17, 8.239], [6.169, 7.696, 6.825], [6.127, 0.39, 8.39], [6.356, 7.596, 9.981], [4.032, 4.833, 11.689], [9.416, 6.224, 5.468], [9.2, 7.764, 5.962], [9.628, 3.137, 9.99], [2.429, 4.792, 11.423], [0.214, 10.413, 14.58], [8.563, 2.149, 12.319], [1.365, 8.751, 10.401], [8.571, 9.499, 8.916], [10.389, 3.931, 8.764], [4.814, 4.714, 10.26], [7.861, 1.096, 10.14], [7.122, 3.553, 10.585], [2.026, 7.251, 10.448], [1.439, 7.335, 16.766], [9.216, 4.729, 6.121], [3.746, 9.859, 6.588], [6.428, 7.874, 8.448], [5.076, 3.48, 5.959], [2.205, 9.547, 6.047], [0.645, 10.102, 5.891], [0.906, 2.618, 6.222], [0.977, 9.071, 8.859], [0.717, 1.18, 5.42], [3.577, 1.089, 12.827], [3.995, 2.358, 6.488], [5.842, 6.102, 6.527], [2.51, 2.918, 6.096], [4.596, 0.791, 8.871], [4.49, 0.661, 10.481], [0.59, 2.769, 7.842], [10.373, 3.712, 5.545], [-0.001, 8.653, 11.277], [10.183, 8.895, 5.196], [7.713, 10.089, 12.82], [4.279, 2.588, 14.936], [4.245, 6.19, 12.598], [9.9, 4.791, 22.789], [2.0, 3.118, 16.565], [8.039, 4.721, 19.495], [10.083, 2.181, 16.556], [1.151, 0.656, 23.082], [6.4, 8.564, 24.179], [2.896, 3.318, 24.181], [6.4, 10.038, 22.79], [8.131, 3.41, 20.966], [9.819, 2.173, 20.459], [6.4, 2.066, 22.596], [1.092, 0.973, 20.972], [5.324, 6.928, 16.304], [4.648, 2.021, 24.554], [1.15, 2.026, 24.554], [4.553, 0.973, 20.834], [6.362, 2.136, 20.522], [9.9, 3.32, 24.181], [2.901, 10.041, 22.795], [10.024, 7.322, 20.493], [6.397, 3.316, 24.181], [8.185, 6.141, 20.976], [1.15, 7.274, 24.555], [9.903, 8.568, 24.183], [4.51, 10.32, 18.946], [2.9, 2.068, 22.596], [4.588, 6.11, 20.923], [4.65, 0.654, 23.081], [4.648, 5.902, 23.074], [8.17, 10.013, 19.241], [6.403, 7.314, 22.592], [3.324, 3.432, 18.783], [8.146, 2.021, 24.552], [1.11, 10.028, 19.12], [4.621, 3.519, 20.809], [2.794, 2.276, 20.449], [8.151, 7.271, 24.548], [1.149, 5.907, 23.078], [6.462, 7.52, 20.462], [1.146, 4.468, 24.608], [10.023, 8.375, 18.649], [6.437, 0.553, 19.18], [2.83, 8.804, 18.654], [4.648, 4.462, 24.602], [3.535, 7.703, 17.058], [9.767, 5.874, 18.982], [9.906, 2.07, 22.598], [2.901, 8.566, 24.181], [7.142, 8.714, 14.962], [8.272, 8.644, 20.731], [4.758, 8.657, 20.328], [2.689, 0.796, 19.056], [8.148, 4.464, 24.604], [8.154, 0.887, 20.923], [9.902, 10.041, 22.794], [9.892, 0.637, 19.05], [8.245, 10.089, 17.098], [6.399, 4.788, 22.789], [2.922, 7.428, 20.405], [1.176, 8.689, 20.608], [4.651, 7.269, 24.548], [2.899, 7.318, 22.594], [9.911, 7.32, 22.595], [5.018, 9.166, 17.298], [8.149, 5.903, 23.077], [1.255, 6.205, 20.92], [2.897, 4.79, 22.792], [8.15, 0.652, 23.081], [4.652, 9.711, 24.606], [8.149, 9.713, 24.607], [1.152, 9.716, 24.611], [0.417, 3.621, 17.732], [4.179, 9.092, 12.452], [3.854, 2.896, 16.847], [0.996, 3.188, 19.719], [10.343, 5.143, 16.582], [1.11, 8.83, 15.312], [9.629, 0.46, 16.13], [6.362, 5.955, 19.136], [8.054, 6.782, 16.933], [9.983, 6.924, 17.209], [2.983, 8.786, 15.424], [6.373, 3.517, 19.037], [7.313, 4.232, 15.54], [6.658, 8.131, 16.73], [4.738, 4.759, 19.292], [0.753, 10.09, 16.962], [3.477, 6.284, 18.694], [4.587, 1.354, 17.485], [4.859, 4.428, 17.186], [0.929, 2.911, 13.75], [9.822, 8.138, 15.736], [6.349, 7.695, 12.723], [6.973, 8.419, 18.653], [8.35, 1.237, 14.776], [9.16, 3.233, 18.686]]}, "run_times": ["melt and quench of 2 cells with the learned potential PET-MAD, 64 runs (168 atoms): 2,110 to 6,771 s each on 4 vCPUs (AMD EPYC, Intel Xeon).", "r²SCAN relaxation, 128 runs (168 atoms): 144 to 1,174 s each on 16 vCPUs (AMD EPYC, Intel Xeon).", "HSE06 single point, 4 runs (168 atoms): 467 to 1,101 s each on 16 vCPUs (AMD EPYC)."]}